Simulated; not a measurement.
{"formula": "Ti6CN2", "space_group": "P4_2/mnm", "property": "surface energy and work function", "of": {"face": "(1 1 0)", "termination": "3 Ti, with Ti6C2N4 at 1.42 Å beneath it as cut"}, "method": {"name": "r²SCAN on a slab", "program": "dft", "known_error": "In our r²SCAN tests, work functions were 0.2 eV too low on average and up to 0.7 (37 faces of 16 crystals), and five elements' mean surface energies within 21% of measurement; compounds' are untested."}, "notes": ["The surface stress is rough: in our test on one face of a metal, it went from 0.8 to 1.9 N/m with the mesh and the thickness.", "The cut breaks 37.3 Ti–Ti (2.92 to 2.97 Å), 6.2 Ti–N (2.08 Å) and 3.1 Ti–C (2.09 Å) bonds per nm², for the two new faces together.", "The slab is bare and stoichiometric. A learned potential (PET-OMat) chose its cut and starting positions, from which r²SCAN relaxed it. A reconstruction may have been missed, and no other thickness was tried."], "values": {"surface_energy_J_per_m2": 2.66, "work_function_eV": 3.55, "tensile_surface_stress_averaged_over_directions_N_per_m": 1.3, "outer_atoms_move_out_from_slab_middle_A": {"Ti": -0.13}}, "structure": {"cell": {"a": 4.958, "c": 9.179}, "sites": [["Ti", "4f", 0.2983, 0.2983, 0], ["Ti", "8j", 0.2972, 0.2972, 0.3302], ["C", "2a", 0, 0, 0], ["N", "4e", 0, 0, 0.3344]], "relaxed_in": "r²SCAN", "starting_structure": "a calculated one from the Alexandria database", "slab": {"atoms": 54, "thickness_A": 10.5, "surface_cell": {"a": 7.01, "b": 9.18, "gamma": 90.0}}}, "ground_state": {"method": "r²SCAN", "program": "dft", "energy_above_hull_meV_per_atom": 0, "magnetic_order": "none"}, "run_times": {"this_property": ["The learned potential PET-OMat, first guess at the structure, which DFT may not use (18 atoms): 8 s on 4 vCPUs (Intel Xeon).", "The learned potential PET-OMat, screening and relaxations of candidate slabs, 4 runs (at most 112 atoms): from 79 s (1 face) to 5.5 min (12 faces) on 16 vCPUs (AMD EPYC), summing to 10 min.", "r²SCAN relaxation in a fixed cell, 3 runs (cell with vacuum): from 36 s (36 atoms, 64 k-points, 5 steps) to 96 s (54 atoms, 32 k-points, 6 steps) on 16 vCPUs (AMD EPYC), summing to 3.2 min.", "r²SCAN single point, 6 runs: from 16 s (18 atoms, 968 k-points) to 97 s (54 atoms, 66 k-points, cell with vacuum) on 16 vCPUs (AMD EPYC), summing to 4.2 min.", "Together these used 4.8 vCPU-hours.", "These runs were for 3 cuts of its faces together."]}}